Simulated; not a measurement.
{"formula": "CuAl2Si2O7F2", "space_group": "Pnma", "property": "dielectric response", "method": {"name": "r²SCAN finite displacements for the vibrations and the Born charges, by forces and Berry phases, and HSE06 perturbation theory for the electronic permittivity, at 0 K, in its magnetic order", "program": "dft", "known_error": "In our tests of this method on magnetic insulators in which HSE06 gave a value, most of them with a U, the electronic permittivity was typically 5% from the measured one (12 crystals, whose mean errors reached 10%), and the static one typically 7% (15, many measured at room temperature, whose mean errors reached 21%)."}, "notes": ["Perturbation theory here doesn't take r²SCAN with spin, so the electronic permittivity is HSE06's, on the same structure.", "The indices and the reflectance, at normal incidence, hold well below the gap and above the vibrations, and the polarisability is by Clausius and Mossotti's relation. A single permittivity is a mean over directions, and the single index and the reflectance follow from the mean electronic permittivity. The principal indices are listed lowest first, and the birefringence is their spread.", "Tensors have x along a and y in the plane of a and b, and a Born tensor is that of the atom at its site's listed position, with a row for each direction of the field. An element's sites are numbered in the structure's order.", "The listed frequencies are harmonic, at Γ and transverse, with each degenerate set given once. Stability away from Γ wasn't calculated.", "The remaining notes are on the crystal's structure and ground state.", "r²SCAN can choose the wrong magnetic order, or give one to a crystal that really has none."], "caution": "The crystal's structure or ground state is in some doubt; see the notes after the results.", "structure": {"cell": {"a": 8.866, "b": 14.056, "c": 4.757}, "sites": [["Cu", "4c", 0.1449, 0.25, 0.1381], ["Al", "8d", 0.1312, 0.0498, 0.0957], ["Si", "8d", 0.0616, 0.6464, 0.4044], ["O", "4c", 0.4753, 0.25, 0.7564], ["O", "8d", 0.0134, 0.5582, 0.2001], ["O", "8d", 0.0343, 0.1438, 0.3043], ["O", "8d", 0.2425, 0.6464, 0.4666], ["F", "8d", 0.2463, 0.5316, 0.8952]], "relaxed_in": "r²SCAN", "starting_structure": "a calculated one from the Materials Project"}, "values": {"static_permittivity": 5.82, "electronic_permittivity": 2.66, "ionic_permittivity": 3.16, "refractive_index": 1.63, "principal_refractive_indices": [1.604, 1.627, 1.665], "birefringence": 0.06, "reflectance_below_the_gap": 0.058, "electronic_polarisability_Å3_per_formula_unit": 12.6, "static_permittivity_tensor": [[5.94, 0, 0], [0, 5.95, 0], [0, 0, 5.58]], "electronic_permittivity_tensor": [[2.65, 0, 0], [0, 2.77, 0], [0, 0, 2.57]], "born_charges_e": [{"site": "Cu", "mean": 1.76, "tensor": [[1.73, 0, -0.45], [0, 2.0, 0], [-0.36, 0, 1.56]]}, {"site": "Al", "mean": 3.12, "tensor": [[2.94, 0.09, 0.13], [0.06, 3.47, -0.18], [0.16, 0.02, 2.95]]}, {"site": "Si", "mean": 3.28, "tensor": [[3.52, -0.01, -0.21], [0.17, 3.14, 0.31], [0.12, 0.12, 3.19]]}, {"site": "O1", "mean": -1.69, "tensor": [[-1.29, 0, 0.28], [0, -2.22, 0], [0.32, 0, -1.56]]}, {"site": "O2", "mean": -1.88, "tensor": [[-1.57, 0.06, -0.32], [-0.02, -2.16, -0.63], [-0.41, -0.63, -1.9]]}, {"site": "O3", "mean": -1.71, "tensor": [[-1.58, -0.11, 0.74], [-0.11, -1.64, 0.07], [0.63, 0.01, -1.92]]}, {"site": "O4", "mean": -1.69, "tensor": [[-2.37, -0.03, -0.36], [-0.12, -1.54, -0.11], [-0.37, -0.1, -1.15]]}, {"site": "F", "mean": -1.16, "tensor": [[-1.16, -0.18, 0.34], [-0.17, -1.17, 0.25], [0.34, 0.22, -1.16]]}], "infrared_active_frequencies_cm-1": [100, 111, 126, 150, 178, 200, 200, 215, 221, 245, 248, 275, 275, 277, 292, 305, 310, 323, 352, 353, 355, 357, 363, 391, 396, 400, 412, 428, 443, 471, 476, 480, 486, 502, 503, 519, 536, 541, 553, 557, 559, 594, 596, 615, 641, 661, 663, 674, 696, 735, 750, 874, 899, 905, 907, 935, 947, 966, 975, 989, 1040], "permittivity_that_each_adds": [0.01, 0.01, 0.05, 0.0, 0.04, 0.02, 0.02, 0.0, 0.01, 0.05, 0.01, 0.0, 0.02, 0.01, 0.0, 0.05, 0.02, 0.02, 0.16, 0.03, 0.01, 0.04, 0.02, 0.21, 0.0, 0.37, 0.01, 0.0, 0.0, 0.11, 0.08, 0.0, 0.12, 0.3, 0.03, 0.03, 0.05, 0.1, 0.09, 0.04, 0.01, 0.0, 0.26, 0.01, 0.0, 0.01, 0.0, 0.02, 0.0, 0.02, 0.06, 0.15, 0.01, 0.15, 0.24, 0.0, 0.03, 0.0, 0.04, 0.0, 0.01], "other_optical_frequencies_cm-1": [99, 103, 112, 134, 142, 148, 150, 159, 172, 174, 177, 186, 202, 206, 211, 220, 224, 230, 239, 244, 249, 252, 252, 277, 281, 283, 287, 288, 289, 290, 308, 325, 327, 329, 336, 336, 346, 357, 362, 370, 374, 378, 393, 401, 407, 419, 419, 429, 437, 449, 450, 456, 461, 462, 471, 476, 479, 489, 492, 492, 503, 504, 506, 509, 517, 521, 526, 549, 566, 575, 581, 582, 591, 592, 609, 609, 610, 634, 638, 663, 667, 670, 678, 686, 746, 752, 859, 872, 894, 896, 907, 932, 944, 946, 948, 963, 964, 968, 978, 980, 995, 1019, 1035, 1047], "highest_polar_longitudinal_frequency_cm-1": 1068}, "ground_state": {"method": "r²SCAN", "program": "dft", "energy_above_hull_meV_per_atom": 7, "magnetic_order": "antiferromagnetic"}, "notes_on_the_results": {"notes": ["Of the 3.16 that the ions add to the mean permittivity, 0.37 comes from the vibration at 400 cm⁻¹ (kinetic energy 60% O and 34% Al), 0.30 from that at 502 cm⁻¹ (54% Al and 26% O) and 0.26 from that at 596 cm⁻¹ (71% O and 14% Al). The lowest vibration that adds 0.1 or more is at 352 cm⁻¹ (41% O, 27% F, 18% Al and 12% Si), and adds 0.16. The polar vibrations' mean frequency, weighted by what each adds and taken over inverse squares, is 436 cm⁻¹. That leaves out those under 178 cm⁻¹, which together add only 0.07.", "The lowest optical vibration's kinetic energy is 34% O, 27% Al, 26% F and 13% Si, and the highest one's 62% O and 35% Si.", "The structure's symmetry forbids piezoelectricity.", "For comparison, the crystal was relaxed again and calculated wholly in PBEsol, with a U of 7 eV on Cu. Its volume there is 0.8% larger. Its gap on the k-mesh is then 2.44 eV. That gives a mean electronic permittivity of 2.95 and a static one of 6.30, with the lowest vibration at 95 cm⁻¹. That relaxation, and any run in PBEsol with phonons or Berry phases, count in this record's times, but not in its values.", "The remaining notes are on the crystal's structure and ground state.", "Without a U, the gap in r²SCAN of a compound with moments on an open d shell can be several times too narrow."]}, "run_times": {"this_property": ["r²SCAN finite-difference Γ-point phonons with their ground state (56 atoms, 30 k-points, spin-polarised): 36 min on 16 vCPUs (AMD EPYC).", "r²SCAN single point with Berry-phase polarisation, 45 runs (56 atoms, 48 k-points, spin-polarised): 37 to 84 s each on 16 vCPUs (AMD EPYC), summing to 40 min.", "HSE06 single point (56 atoms, 8 k-points, spin-polarised): 1.7 min on 16 vCPUs (AMD EPYC).", "HSE06 DFPT permittivity and Born charges with their ground state (56 atoms, 8 k-points, further k-points of its own for the field's response, spin-polarised): 10 min on 32 vCPUs (AMD EPYC).", "PBEsol+U single point, 2 runs (56 atoms, 16 k-points, spin-polarised): 65 to 75 s each on 4 vCPUs (AMD EPYC).", "PBEsol+U single point (56 atoms, 72 k-points, spin-polarised): 65 s on 16 vCPUs (AMD EPYC).", "PBEsol+U search for the lowest filling of the orbitals (56 atoms, 6 k-points, spin-polarised, light settings): 75 s on 4 vCPUs (AMD EPYC).", "PBEsol+U relaxation (56 atoms, 16 k-points, spin-polarised, 8 steps): 65 s on 16 vCPUs (AMD EPYC).", "PBEsol+U single point with band energies, 2 runs (56 atoms, 72 k-points, spin-polarised): 1.8 min (bands at 26 k-points) and 2.7 min (bands at 87 k-points) on 16 vCPUs (AMD EPYC).", "PBEsol+U DFPT Γ-point phonons, permittivity and Born charges with their ground state (56 atoms, 30 k-points, further k-points of its own for the field's response, spin-polarised): 13 min on 16 vCPUs (AMD EPYC).", "Together these used 32 vCPU-hours."]}}